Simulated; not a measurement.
{"formula": "SnSi23", "space_group": "Pm-3n", "property": "electric field gradients and quadrupole couplings", "method": {"name": "r²SCAN", "program": "dft", "known_error": "In our tests on 74 crystals, 83 quadrupole couplings of various elements lay typically 10% from the measured ones, and within 25% four times in five, though small ones can be far off."}, "notes": ["The gradients are for atoms at rest. Vzz is the tensor's principal value of largest size. A site's number counts its element's sites in the structure's order.", "Spin–orbit coupling is left out, which can move the gradients at and beside Sn. In our tests it moved some heavy elements' by next to nothing, and Bi's in Bi₂Se₃ by over half.", "The remaining notes are on the crystal's structure and ground state.", "r²SCAN puts grey tin, the reference for Sn, about 0.1 eV per atom too far below white tin, the metal (against the real difference in Mehl et al., arXiv:2010.07168). So a metal's formation energy can be about 0.1 eV too high for each Sn atom, as our fit to measured intermetallics also finds, with a wide scatter. That changes its energy above the hull only where elemental Sn is a competing phase."], "structure": {"cell": {"a": 10.201}, "sites": [["Sn", "2a", 0, 0, 0], ["Si", "6c", 0.25, 0, 0.5], ["Si", "16i", 0.1831, 0.1831, 0.1831], ["Si", "24k", 0, 0.3085, 0.1171]], "relaxed_in": "r²SCAN", "starting_structure": "a calculated one from the Alexandria database"}, "values": {"sites": {"Sn": {"Vzz_1e21_V_per_m2": 0.0}, "Si1": {"Vzz_1e21_V_per_m2": 0.0}, "Si2": {"Vzz_1e21_V_per_m2": 0.25, "asymmetry": 0.0, "Vzz_axis": "along ⟨111⟩ (towards a neighbouring Si)"}, "Si3": {"Vzz_1e21_V_per_m2": 0.76, "asymmetry": 0.3, "Vzz_axis": "at 52° to its shortest bond (to Si)"}}}, "ground_state": {"method": "r²SCAN", "program": "dft", "energy_above_hull_meV_per_atom": 150, "magnetic_order": "none"}, "notes_on_the_results": {"notes": ["By Löwdin's projections, Si2's p orbital along the axis of Vzz holds 0.94 electrons, and the two across it 0.92 each on average; Si3's p orbital along the axis of Vzz holds 0.91 electrons, and the two across it 0.93 each on average. These counts move charge from anions to cations, so they compare only between sites with like neighbours, and to about 0.03 electron. In our tests an imbalance of under 0.2 electron followed the gradient poorly.", "At Si1, Vzz is under 0.005 in size, and is counted as zero.", "The remaining notes are on the crystal's structure and ground state.", "The ground state's Fermi level lies about 0.6 eV above a gap of about 0.5 eV, with 4 electrons between them for every 48 atoms."]}, "run_times": {"this_property": ["r²SCAN single point with electric field gradients, 2 runs (48 atoms): 10 s (54 k-points) and 14 s (5×5×5 k-mesh) on 16 vCPUs (AMD EPYC).", "r²SCAN single point (48 atoms, 5×5×5 k-mesh): 24 s on 16 vCPUs (AMD EPYC).", "Together these used 13 vCPU-minutes."]}}